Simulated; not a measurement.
{"formula": "AgBiZrS4", "space_group": "Imma", "property": "large polarons", "method": {"name": "r²SCAN, by Fröhlich's model and Feynman's solution of it, from the band masses, the Born charges and the vibrations at Γ", "program": "dft", "known_error": "In our tests on six simple semiconductors and halides, the electrons' coupling lay within 20% of the value that follows from measurements in five (listed by Devreese, arXiv:cond-mat/0004497) and was half of it in CuCl (whose measured phonon we took from memory), and holes, edges of d or f bands and compounds of Pb, Bi or Po weren't tested."}, "notes": ["Spin–orbit coupling is left out. Where an edge is made of the levels of Bi, other than s levels, it can change that carrier's mass severalfold, and the other values change with the mass.", "Masses are in electron masses, at the polar phonons' energy from each band edge, and α is the Fröhlich coupling. The model leaves out short-range forces, which can trap a carrier whatever its α.", "Here k is in the reciprocal vectors of the cell that is given.", "The remaining notes are on the crystal's structure and ground state.", "r²SCAN puts Cu's and Ag's filled d levels too high, so such a compound's gap is typically 0.6 to 1.1 eV too narrow, and can close."], "caution": "Some of these results are doubtful; see the notes after them.", "structure": {"cell": {"a": 7.638, "b": 7.91, "c": 11.264}, "sites": [["Ag", "4e", 0, 0.25, 0.6313], ["Bi", "4a", 0, 0, 0], ["Zr", "4c", 0.25, 0.25, 0.25], ["S", "8h", 0, 0.0256, 0.2476], ["S", "8i", 0.2458, 0.25, 0.477]], "relaxed_in": "r²SCAN", "starting_structure": "a calculated one from the Alexandria database"}, "values": {"electron_frohlich_coupling": 1.13, "electron_polaron_binding_meV": 36, "electron_polaron_mass_m_e": 0.58, "hole_frohlich_coupling": 1.28, "hole_polaron_binding_meV": 40, "hole_polaron_mass_m_e": 0.72, "mean_longitudinal_polar_phonon_meV": 31}, "ground_state": {"method": "r²SCAN", "program": "dft", "energy_above_hull_meV_per_atom": 0, "magnetic_order": "none"}, "notes_on_the_results": {"notes": ["ε∞ is 9.19 and ε₀ is 33.3, and 1/ε∞ − 1/ε₀, as a mean over directions, is 0.0788. The longitudinal polar modes that screen most lie between 27 and 41 meV.", "Electrons, at Γ: the conductivity mass is 0.47, and α uses ⟨√m⟩² = 0.47. Summed over the polar modes, α is 1.13, and with a mean phonon of 31 meV the length √(ħ/2mω) is 16.1 Å. The polaron is bound by 36.1 meV, and its mass is 0.58. Another valley at the zone-boundary point k = (0, 0, 1), 0.12 eV further from the gap, is left out.", "Holes, at the zone-boundary point k = (0, 0, 1): the conductivity mass is 0.56, and α uses ⟨√m⟩² = 0.58. Summed over the polar modes, α is 1.28, and with a mean phonon of 31 meV the length √(ħ/2mω) is 14.5 Å. The polaron is bound by 40.3 meV, and its mass is 0.72. With the band's anisotropy, the coupling adds to the polaron's mass, to first order, as α = 1.41 would in a round band. By direction and band, the masses run from about 0.25 to 1.9 or more, so one mass stands for them only roughly.", "Each band within 0.12 eV of an edge is calculated out to 0.4 Å⁻¹ from it, and interpolated smoothly between the calculated directions. The conductivity mass is from the carriers' mean squared speed in those bands, by Boltzmann's weights. Their kT is set to two fifths of the phonons' energy, so that a parabolic band's current would be carried at that energy.", "For the coupling and the range of masses, a band is taken as a parabola in each direction, which understates α and the polaron's mass where it flattens further out. Where it doesn't reach the phonons' energy, the parabola is fitted where it comes nearest to that, and is rough. In the coupling, a split-off band counts by its Boltzmann factor at 300 K, or is left out if it's over 0.04 eV away and flat in some direction. A polaron's mass is the conductivity mass times the factor that Feynman's whole solution gives for the ellipsoid that best fits its band.", "With so narrow a calculated gap, ε∞ and a light band's mass can be far off, and the polarons' values with them."]}, "run_times": {"this_property": ["r²SCAN DFPT Γ-point phonons, permittivity and Born charges with their ground state (14 atoms, 72 k-points, further k-points of its own for the field's response): 83 s on 16 vCPUs (AMD EPYC).", "r²SCAN single point with band energies, 2 runs (14 atoms, 3×3×3 k-mesh, bands at 56 k-points): 9 to 11 s each on 16 vCPUs (AMD EPYC).", "r²SCAN single point with band energies, 5 runs (14 atoms, 3×3×3 k-mesh): from 9 s (bands at 1 k-point) to 11 s (bands at 10 k-points) on 4 vCPUs (AMD EPYC), summing to 51 s.", "r²SCAN single point with band energies (14 atoms, 3×3×3 k-mesh, bands at 169 k-points): 52 s on 4 vCPUs (Intel Xeon).", "Together these used 34 vCPU-minutes."]}}